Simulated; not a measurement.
{"formula": "Y4IrIn", "space_group": "F-43m", "property": "surface energy and work function", "of": {"face": "(1 0 0)", "terminations": ["half a plane of In, with 2 Ir at 0.79 Å beneath it as cut", "half a plane of In, with Y at 0.32 Å beneath it as cut"]}, "method": {"name": "r²SCAN on a slab", "program": "dft", "known_error": "In our r²SCAN tests on four faces of Fe and Ni, work functions were 0.25 to 1.0 eV too low, and Fe's mean surface energy matched measurement; other magnets' are untested."}, "notes": ["The slab was started in the crystal's magnetic order, and no other was tried at the face.", "The surface stress is rough: in our test on one face of a metal, it went from 0.8 to 1.9 N/m with the mesh and the thickness.", "The cut leaves half of one plane on each side, and a face that ends in a whole plane can have very different values.", "The cut breaks 14.9 Y–Y (3.46 to 3.69 Å), 11.7 Y–In (3.25 to 3.47 Å), 6.4 Y–Ir (2.81 to 3.46 Å) and 2.1 In–In (3.21 Å) bonds per nm², for the two new faces together.", "The slab's two sides differ, so its energy and stress are their means, and any pair of numbers is in the order of the terminations.", "The slab is bare and stoichiometric. A learned potential (PET-OMat) chose its cut and starting positions, from which r²SCAN relaxed it, with its middle held. A reconstruction may have been missed, and no other thickness was tried.", "The values leave out spin–orbit coupling."], "caution": "The crystal's structure or ground state is in some doubt; see the notes after the results.", "structure": {"cell": {"a": 13.688}, "sites": [["Y", "16e", 0.0987, 0.0987, 0.0987], ["Y", "24f", 0.3093, 0, 0], ["Y", "24g", 0.5581, 0.25, 0.25], ["Ir", "16e", 0.8907, 0.8907, 0.8907], ["In", "16e", 0.333, 0.333, 0.333]], "relaxed_in": "r²SCAN", "starting_structure": "a calculated one from the Materials Project", "slab": {"atoms": 96, "thickness_A": 13.7, "surface_cell": {"a": 9.68, "b": 19.36, "gamma": 90.0}}}, "values": {"mean_surface_energy_J_per_m2": 1.25, "work_function_eV": [3.75, 3.47], "mean_tensile_surface_stress_averaged_over_directions_N_per_m": 0.5, "outer_atoms_move_out_from_slab_middle_A": [{"In": -0.17}, {"In": -0.2}]}, "ground_state": {"method": "r²SCAN", "program": "dft", "energy_above_hull_meV_per_atom": 7, "magnetic_order": "ferromagnetic", "kind_of_order_is_decided_in_this_method": false}, "notes_on_the_results": {"notes": ["Another cut of this face gives 1.22 J/m², as the mean of its two sides.", "The remaining notes are on the crystal's structure and ground state.", "DFT often gives a metal weak moments that the real one lacks, so this one's may not be real.", "The moments vanish in a run with spin–orbit coupling, so the magnetic order that is given may exist only without it."]}, "run_times": {"this_property": ["The learned potential PET-OMat, first guess at the structure, which DFT may not use (24 atoms): 8 s on 4 vCPUs (Intel Xeon).", "The learned potential PET-OMat, screening and relaxations of candidate slabs, 3 runs (at most 96 atoms): from 73 s (1 face) to 3.0 min (8 faces) on 16 vCPUs, summing to 5.4 min.", "r²SCAN relaxation in a fixed cell, 5 runs (spin-polarised, cell with vacuum): from 3.0 min (48 atoms, 16 k-points, 5 steps) to 52 min (72 atoms, 12 k-points, 6 steps) on 16 vCPUs, summing to 1.9 h.", "r²SCAN relaxation in a fixed cell (96 atoms, 8 k-points, spin-polarised, cell with vacuum, 5 steps): 12 min on 32 vCPUs (Intel Xeon).", "r²SCAN single point, 3 runs (spin-polarised): from 9 s (48 atoms, 36 k-points, cell with vacuum) to 17 s (24 atoms, 324 k-points) on one H100 GPU, summing to 38 s.", "r²SCAN single point, 6 runs (spin-polarised): from 7.7 min (24 atoms, 336 k-points) to 40 min (72 atoms, 24 k-points, cell with vacuum) on 16 vCPUs, summing to 1.8 h.", "r²SCAN single point (48 atoms, 180 k-points, spin-polarised): 16 min on 32 vCPUs (Intel Xeon).", "Together these used 76 vCPU-hours and 38 s of an H100.", "These runs were for 6 cuts of its faces together."]}}